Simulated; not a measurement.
{"fragment": "cyclo[C(CH2CH2)CHCHCHCH]", "formula": "C7H8", "face": "Ir(100)", "about": "Part of a network of reactions for the thermal atomic layer deposition of Ir on itself. The slab was cut from the crystal at rev-vdW-DF2's lattice (a = 3.859 Å), and is 7.7 Å thick, with its lowest 60% of atoms held. In rev-vdW-DF2 its surface energy is 22% above that of the lowest face that was tried, (111). In rev-vdW-DF2's tests of this slab with Cl, CO and an adatom, a finer k-mesh than the energies' moved an energy of adsorption by up to 0.009 eV (0.5%), a wider cell (where the site was the same) by 0.02 eV (0.9%), and more held layers by 0.06 eV (3.3%), where the percentages are of those energies' mean size. This face is as it was cut. A real clean Ir(100) takes on a denser, nearly hexagonal top layer, which many adsorbates undo, and which wasn't calculated.", "method": "Plane-wave PAW DFT. rev-vdW-DF2 made the structures and vibrations, from starts that learned potentials proposed, and r²SCAN+rVV10, optB88-vdW and RPBE are single points on those structures. optB88-vdW is close kin to rev-vdW-DF2, so their agreement shows little, and RPBE has no dispersion, so it binds large fragments too weakly. A star marks what is adsorbed. Each fragment is alone in its cell on a clean face, where a film that grows is crowded and rough. Energies are electronic, with no zero-point energy unless they say so. The slab is Ir80, with its lowest 48 atoms held, in a cell of 1.19 nm² by 25 Å, with a dipole correction. Its k-mesh is 2×2 shifted for structures and 3×3 shifted for energies, which are extrapolated from a Gaussian smearing of 0.2 eV. Each energy had a search for lower electronic states. rev-vdW-DF2's also tested for a magnet, and the other methods have spin only where it found one. Free molecules and solids were relaxed in rev-vdW-DF2 too, in cells and meshes of their own, and each method has one cutoff for them and the slab. Atoms count as bonded within 1.22 times the sum of their covalent radii plus 0.1 Å, and hollows of different stacking aren't told apart. Wavenumbers are with the slab held still, so by the reduced mass the stretch of a bond to one of its atoms is too low, by up to about half where that atom is much the lighter.", "search": "The learned potential PET-MAD relaxed 112 starts, which were made by docking it at random sites. It then tried 96 changes to the lowest. Another learned potential relaxed 144 more starts. DFT relaxed 4 of the proposed structures.", "known_errors": ["Against 9 binding energies of H, O and small molecules on Ru, Rh and Ir, derived from measurements, the mean absolute error was 0.33 eV (29% of the mean size) in rev-vdW-DF2, 0.49 (43%) in r²SCAN+rVV10, 0.33 (29%) in optB88-vdW and 0.29 (25%) in RPBE. In rev-vdW-DF2, all of them were too strong. RPBE's error is mostly that of NH₃ and two alkanes, which it binds too weakly or not at all. In rev-vdW-DF2, 7 differences between them of over 0.2 eV (0.61 on average) were 25% off, and 100% had the right sign. So rev-vdW-DF2 missed our pass mark (0.2 eV and 25%, with differences under 50% off and 85% right in sign). Trends between faces are barely tested. No measured case had a halogen, a precursor or a large ligand, or was on Mo or a compound.", "A random 75 early fragments were searched again, about three times as hard and from another seed. In rev-vdW-DF2 that found a state over 0.1 eV lower (3% of a mean formation energy) in 6 of them, by at most 0.8 eV. The larger ones among them had had about 50 to 65 starts on PET-MAD, where later ones have 112."], "first_starts_that_became_something_else_on_PET-MAD": {"cyclo[C(CH2CH2)CHCCHCH]* + H*": 12, "cyclo[C(CH2CH2)CCHCHCH]* + H*": 8, "[CH]1[CH][CH][C]2([CH]1)[CH2][CH2]2*": 7, "[C]1[CH][CH][C]2[CH2][CH2][CH]12* + H*": 1, "others": 3}, "formation_energy_eV": {"reaction": "7 CH4(g) → cyclo[C(CH2CH2)CHCHCHCH]* + 10 H2(g)", "rev-vdW-DF2": 4.04, "r²SCAN+rVV10": 4.56, "optB88-vdW": 4.19, "RPBE": 6.81, "range": "2.77 eV, 57% of their mean size (0.52 eV without RPBE)", "signs": "agree"}, "in_rev-vdW-DF2": {"bonded": "C to 1 Ir (×6)", "bonds_to_the_slab_Å": {"C1–Ir(s)": [2.12], "C7–Ir(s)": [2.47], "C8–Ir(s)": [2.16], "C10–Ir(s)": [2.16], "C12–Ir(s)": [2.15], "C14–Ir(s)": [2.18]}, "own_bonds_Å": {"C1–C4": 1.52, "C4–C7": 1.51, "C7–C8": 1.46, "C8–C10": 1.5, "C10–C12": 1.51, "C7–C14": 1.45, "C12–C14": 1.49}, "bader_charge_e": -0.23, "bader_charges_e": {"C1": -0.12, "C4": 0.06, "C7": -0.07, "C8": -0.1, "C10": -0.1, "C12": -0.09, "C14": -0.1}, "work_function_eV": {"clean": 5.81, "with_it": 4.71}, "d_band_centre_of_the_bonded_atoms_when_clean_eV": -2.02, "largest_move_of_a_slab_atom_Å": 0.08, "wavenumbers_cm-1": "87 138 150 199 251 324 400 428 440 466 570 606 615 719 743 812 813 837 849 883 899 918 931 970 1008 1058 1078 1105 1175 1197 1217 1246 1266 1323 1363 1386 1395 2841 2870 2939 2989 3003 3016 3049 3063", "poses_and_their_eV_above_it_on_the_structures_mesh": [["C to 1 Ir (×6)", 0.0], ["C to 2 Ir; H to 1 Ir; C to 1 Ir (×5)", 0.05]], "structure_Å": "C1 0.00 0.00 2.18; H2 -0.09 -1.01 2.61; H3 0.98 0.41 2.48; C4 -1.14 0.88 2.69; H5 -1.07 0.96 3.80; H6 -2.11 0.40 2.47; C7 -1.17 2.30 2.16; C8 -2.40 3.09 2.09; H9 -3.29 2.77 2.64; C10 -2.03 4.54 2.02; H11 -2.56 5.23 2.69; C12 -0.52 4.60 2.03; H13 -0.05 5.34 2.68; C14 -0.03 3.19 2.11; H15 0.91 2.95 2.60; Ir(s) 0.07 -0.28 0.08; Ir(s) 0.12 2.46 0.06; Ir(s) -2.69 2.45 0.05; Ir(s) -2.64 5.17 0.05; Ir(s) 0.07 5.18 0.04"}, "run_times": ["a search for a fragment's poses with the learned potential PET-MAD (95 atoms): 847 s on 16 vCPUs (Intel Xeon).", "relaxations with a learned potential, and not DFT (95 atoms): 24 s on one shared H100.", "rev-vdW-DF2 relaxation of a slab, 5 runs (80 to 95 atoms): 58 to 448 s each on 16 vCPUs (AMD EPYC, Intel Xeon).", "rev-vdW-DF2 single point on a slab, with a search for lower electronic states, 4 runs (80 to 95 atoms): 29 to 641 s each on 16 vCPUs (AMD EPYC, Intel Xeon).", "r²SCAN+rVV10 single point on a slab, with a search for lower electronic states, 2 runs (80 to 95 atoms): 193 to 473 s each on 16 vCPUs (AMD EPYC, Intel Xeon).", "optB88-vdW single point on a slab, with a search for lower electronic states, 2 runs (80 to 95 atoms): 49 to 89 s each on 16 vCPUs (AMD EPYC, Intel Xeon).", "RPBE single point on a slab, with a search for lower electronic states, 2 runs (80 to 95 atoms): 56 to 62 s each on 16 vCPUs (AMD EPYC).", "rev-vdW-DF2 force constants of an adsorbate by finite differences in the DFT code, 3 runs (95 atoms): 688 to 1,325 s each on 16 vCPUs (AMD EPYC, Intel Xeon)."]}